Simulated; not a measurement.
{"formula": "K3ScP2", "space_group": "Ibam", "property": "electric field gradients and quadrupole couplings", "method": {"name": "r²SCAN+rVV10", "program": "dft", "known_error": "In our tests on 74 crystals, 83 quadrupole couplings of various elements lay typically 10% from the measured ones, and within 25% four times in five, though small ones can be far off."}, "notes": ["The gradients are for atoms at rest. Vzz is the tensor's principal value of largest size. A coupling is the size of eQVzz/h, for the isotope's tabulated quadrupole moment Q (Stone, IAEA, INDC(NDS)-0833, 2021). A site's number counts its element's sites in the structure's order.", "The remaining notes are on the crystal's structure and ground state.", "The gap in r²SCAN+rVV10 is typically 20 to 30% too narrow, by our tests."], "structure": {"cell": {"a": 7.683, "b": 14.488, "c": 6.727}, "sites": [["K", "4a", 0, 0, 0.25], ["K", "8j", 0.2097, 0.3115, 0], ["Sc", "4b", 0.5, 0, 0.25], ["P", "8j", 0.1855, 0.5944, 0]], "relaxed_in": "r²SCAN+rVV10", "starting_structure": "a guess, made by putting other elements into another crystal's structure, and relaxing or resizing it with learned potentials"}, "values": {"sites": {"K1": {"Vzz_1e21_V_per_m2": -4.22, "asymmetry": 0.08, "isotope": "39K", "quadrupole_coupling_size_MHz": 6.15, "highest_NQR_line_MHz": 3.08}, "K2": {"Vzz_1e21_V_per_m2": -2.72, "asymmetry": 0.75, "isotope": "39K", "quadrupole_coupling_size_MHz": 3.96, "highest_NQR_line_MHz": 2.16}, "Sc": {"Vzz_1e21_V_per_m2": -3.01, "asymmetry": 0.28, "Vzz_axis": "along c", "isotope": "45Sc", "quadrupole_coupling_size_MHz": 16.0, "highest_NQR_line_MHz": 3.4}, "P": {"Vzz_1e21_V_per_m2": 2.08, "asymmetry": 0.1}}}, "ground_state": {"method": "r²SCAN+rVV10", "program": "dft", "energy_above_hull_meV_per_atom": 0, "magnetic_order": "none"}, "run_times": {"this_property": ["r²SCAN+rVV10 single point with electric field gradients (12 atoms, 120 k-points): 14 s on 4 vCPUs (AMD EPYC)."]}}